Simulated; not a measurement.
{"formula": "Cd2Re2O7", "space_group": "I-4m2", "property": "relaxed structure and ground state", "method": {"name": "revPBE", "program": "dft", "in_general": "The crystal is relaxed with density functional theory in a plane-wave PAW code, using revPBE, a GGA functional, with spin. DFT starts from a learned potential's guess (PET-MAD or PET-OMat) where that lies near the starting structure, and from the starting structure too where the guess goes far. A few collinear magnetic orders are tried wherever a moment survives, and the relaxation keeps the starting symmetry unless such an order lowers it. All this is at 0 K, for perfectly ordered crystals, without zero-point energy, spin–orbit coupling, a Hubbard U or long-range dispersion forces."}, "values": {"volume_Å3_per_atom": 12.85, "density_g_per_cm3": 8.33, "formation_energy_eV_per_atom": -1.215, "band_gap_eV": 0.0, "magnetic_order": "none"}, "structure": {"cell": {"a": 7.363, "c": 10.432}, "sites": [["Cd", "8i", 0.2357, 0, 0.8598], ["Re", "8i", 0.2519, 0, 0.3771], ["O", "2a", 0, 0, 0], ["O", "2c", 0, 0.5, 0.25], ["O", "4e", 0, 0, 0.2965], ["O", "4f", 0, 0.5, 0.5806], ["O", "8g", 0.3214, 0.3214, 0], ["O", "8h", 0.302, 0.802, 0.25]], "relaxed_in": "revPBE", "starting_structure": "a measured one from the Crystallography Open Database", "before_relaxation": {"space_group": "Fd-3m", "origin_choice": 2, "cell": {"a": 10.219}, "sites": [["Cd", "16c", 0, 0, 0], ["Re", "16d", 0.5, 0.5, 0.5], ["O", "8a", 0.125, 0.125, 0.125], ["O", "48f", 0.4411, 0.125, 0.125]]}}, "measured": ["Measured at an unlisted temperature, in space group Fd-3m: a = 10.219 Å (Donohue et al., Inorganic Chemistry 4, 1152, 1965; COD 4344503). The relaxed volume is 6.0% larger. The relaxed crystal is less symmetric than the measured one: its cell's shape differs by strains of up to 0.1%, and its atoms are displaced by up to 0.20 Å."], "notes_on_the_results": {"notes": ["Relaxed Cd₂Re₂O₇: space group I-4m2, 22 atoms in the primitive cell, 12.85 Å³ per atom, 8.33 g/cm³", "The crystal began in space group Fd-3m with 22 atoms in the primitive cell, and lost some of that symmetry.", "Neighbours: Cd has 7 O (5 at 2.26 to 2.52 and 2 at 2.85 Å) [1 more O at 3.02 Å]. Re has 6 O at 1.88 to 2.04 Å [ReO₆ octahedron, angles 84 to 97°]. O1 and O2 have 4 Cd at 2.26 to 2.27 Å. O3 and O6 have 2 Re at 2.00 to 2.04 Å (131 to 135° apart) and 2 Cd at 2.38 to 2.52 Å. O4 has 2 Re at 1.88 Å (153° apart). O5 has 2 Re at 1.91 Å (147° apart) and 2 Cd at 2.85 Å. The shortest Cd–Cd distance is 3.47 Å, Cd–Re 3.54 Å and Re–Re 3.65 Å.", "Formation energy: −1.215 eV per atom, from hcp Cd (space group P6_3/mmc), hcp Re (space group P6_3/mmc) and O₂ molecules.", "Magnetism: no moments.", "This is the lowest state found from 14 collinear starts. On the structure relaxed from parallel spins, rougher runs with fewer k-points give the states these energies in meV per Re, by the share of Re–Re pairs that are opposed: 1/3 at 3.68 Å and 2/3 at 6.37 Å (0.7 μB on Re), −25; 2/3 at 3.68 Å and 2/3 at 6.37 Å (0.5 μB on Re), −5.9; half at 3.68 Å and half at 6.37 Å (0.5 μB on Re), −2.9; parallel (0.3 μB on Re), 0. With each relaxed and with the full k-points, this state lies 117 meV per Re below parallel spins. The list leaves out further states, from +12.5 up.", "Band gap (revPBE): none, as the valence and conduction bands overlap, by at least 0.27 eV. The density of states at the Fermi level, averaged over about 0.1 eV, is 0.23 per eV per atom."]}, "run_times": {"this_calculation": ["revPBE single point, 18 runs: from 5 s (22 atoms, 4×4×4 k-mesh, spin-polarised, light settings) to 31 s (44 atoms, 32 k-points, spin-polarised, light settings) on 4 vCPUs (AMD EPYC), summing to 3.9 min.", "revPBE single point, 2 runs (44 atoms, 150 k-points, spin-polarised): 99 s to 1.8 min each on 16 vCPUs.", "revPBE relaxation, 3 runs (spin-polarised): from 10 s (22 atoms, 5×5×5 k-mesh, 5 steps) to 1.7 min (44 atoms, 64 k-points, 12 steps) on 16 vCPUs, summing to 3.0 min.", "revPBE single point with band energies, 2 runs (22 atoms, 200 k-points): 16 s (bands at 94 k-points) and 26 s (bands at 249 k-points) on 16 vCPUs (AMD EPYC).", "revPBE single point with band energies (22 atoms, 200 k-points, bands at 9 k-points): 19 s on 4 vCPUs (AMD EPYC).", "Together these used 2.2 vCPU-hours."]}}